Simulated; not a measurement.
{"series": "AlN with 4 X on cation sites, in a cell of 48 formula units, with the dopants in quasi-random arrangement 3, stress-free", "what_changes": "the element X", "about": "These values are gathered from the members' own records, and the series may have further members that aren't given here. A pair of members is compared in the methods that have both. The methods disagree on it if two put it in opposite orders, each by more than any stated margin, and it's otherwise too close to tell if one is within that margin. Signs are counted likewise. A percentage is null where the mean size is within the margin. Agreement between methods doesn't show that they're right.", "quantities": [{"quantity": "the rock salt phase's energy over the wurtzite phase's, in meV per formula unit", "methods_and_checks": ["DFT, from structures that the learned potential PET-MAD proposed. Each semilocal functional has its own relaxations, and any other method is a single point on those of r²SCAN+rVV10. Rock salt's cations are always quasi-random. The nearest checks against measurements follow, for r²SCAN+rVV10. The dopant's share past which rock salt is lower than wurtzite, against where it first appears in films: 33% off on 4 values (mark 25%). This missed our marks. It's 49% against 35 to 40% in AlScN, 37% against 58% in ZnMgO, and 19% against 30% in AlCrN."], "members": [{"member": "B", "r²SCAN+rVV10": 366.9, "r²SCAN": 399.9, "PBEsol": 288.6, "LDA": 281.6, "HSE06": 360.1}, {"member": "Y", "r²SCAN+rVV10": 335.4, "r²SCAN": 376.9, "PBEsol": 235.9, "LDA": 226.3, "HSE06": 326.5}, {"member": "La", "r²SCAN+rVV10": 473.0, "r²SCAN": 506.2, "PBEsol": 357.9, "LDA": 356.6, "HSE06": 464.3}, {"member": "In", "r²SCAN+rVV10": 396.5, "r²SCAN": 439.3, "PBEsol": 309.7, "LDA": 301.2, "HSE06": 395.3}], "agreement": {"margin": 2.0, "all methods": {"on_each_member's_sign": {"agree": 4, "disagree": 0}, "on_each_pair's_order": {"agree": 6, "disagree": 0}}, "r²SCAN against r²SCAN+rVV10": {"on_each_member's_sign": {"agree": 4, "disagree": 0}, "on_each_pair's_order": {"agree": 6, "disagree": 0}, "mean_difference": 37.6, "mean_absolute_difference_as_percent_of_the_mean_size": 9.6, "mean_absolute_difference_in_changes_between_members_as_percent_of_their_mean_size": 8.5}, "PBEsol against r²SCAN+rVV10": {"on_each_member's_sign": {"agree": 4, "disagree": 0}, "on_each_pair's_order": {"agree": 6, "disagree": 0}, "mean_difference": -94.9, "mean_absolute_difference_as_percent_of_the_mean_size": 24.2, "mean_absolute_difference_in_changes_between_members_as_percent_of_their_mean_size": 27.8}, "LDA against r²SCAN+rVV10": {"on_each_member's_sign": {"agree": 4, "disagree": 0}, "on_each_pair's_order": {"agree": 6, "disagree": 0}, "mean_difference": -102.0, "mean_absolute_difference_as_percent_of_the_mean_size": 25.8, "mean_absolute_difference_in_changes_between_members_as_percent_of_their_mean_size": 24.2}, "HSE06 against r²SCAN+rVV10": {"on_each_member's_sign": {"agree": 4, "disagree": 0}, "on_each_pair's_order": {"agree": 6, "disagree": 0}, "mean_difference": -6.4, "mean_absolute_difference_as_percent_of_the_mean_size": 1.6, "mean_absolute_difference_in_changes_between_members_as_percent_of_their_mean_size": 5.7}}}, {"quantity": "the wurtzite phase's gap, in eV", "methods_and_checks": ["DFT, from structures that the learned potential PET-MAD proposed. Each semilocal functional has its own relaxations, and any other method is a single point on those of r²SCAN+rVV10. The gap counts a defect's level. The nearest checks against measurements follow. The HSE06 gap, against AlScN, AlBN, AlYN and ZnMgO films: 12% off on 13 values (mark 10%); the changes are 39% off; 7 of 8 go the right way. This missed our marks."], "members": [{"member": "B", "r²SCAN+rVV10": 4.97, "r²SCAN": 4.98, "PBEsol": 4.19, "LDA": 4.49, "HSE06": 5.72}, {"member": "Y", "r²SCAN+rVV10": 4.29, "r²SCAN": 4.31, "PBEsol": 3.61, "LDA": 3.85, "HSE06": 5.07}, {"member": "La", "r²SCAN+rVV10": 3.34, "r²SCAN": 3.36, "PBEsol": 2.75, "LDA": 2.87, "HSE06": 4.19}, {"member": "In", "r²SCAN+rVV10": 4.01, "r²SCAN": 4.02, "PBEsol": 3.36, "LDA": 3.6, "HSE06": 4.79}], "agreement": {"margin": 0.03, "all methods": {"on_each_member's_sign": {"agree": 4, "disagree": 0}, "on_each_pair's_order": {"agree": 6, "disagree": 0}}, "r²SCAN against r²SCAN+rVV10": {"on_each_member's_sign": {"agree": 4, "disagree": 0}, "on_each_pair's_order": {"agree": 6, "disagree": 0}, "mean_difference": 0.015, "mean_absolute_difference_as_percent_of_the_mean_size": 0.4, "mean_absolute_difference_in_changes_between_members_as_percent_of_their_mean_size": 0.8}, "PBEsol against r²SCAN+rVV10": {"on_each_member's_sign": {"agree": 4, "disagree": 0}, "on_each_pair's_order": {"agree": 6, "disagree": 0}, "mean_difference": -0.675, "mean_absolute_difference_as_percent_of_the_mean_size": 16.3, "mean_absolute_difference_in_changes_between_members_as_percent_of_their_mean_size": 11.6}, "LDA against r²SCAN+rVV10": {"on_each_member's_sign": {"agree": 4, "disagree": 0}, "on_each_pair's_order": {"agree": 6, "disagree": 0}, "mean_difference": -0.45, "mean_absolute_difference_as_percent_of_the_mean_size": 10.8, "mean_absolute_difference_in_changes_between_members_as_percent_of_their_mean_size": 4.6}, "HSE06 against r²SCAN+rVV10": {"on_each_member's_sign": {"agree": 4, "disagree": 0}, "on_each_pair's_order": {"agree": 6, "disagree": 0}, "mean_difference": 0.79, "mean_absolute_difference_as_percent_of_the_mean_size": 19.0, "mean_absolute_difference_in_changes_between_members_as_percent_of_their_mean_size": 5.8}}}, {"quantity": "the barrier to uniform reversal by the layered hexagonal structure, in meV per formula unit", "methods_and_checks": ["DFT, from structures that the learned potential PET-MAD proposed. Each semilocal functional has its own relaxations, and any other method is a single point on those of r²SCAN+rVV10. A barrier is its top over the starting state, so it leaves out the larger climb from any lower structure on the way. Barriers have no measured values. The nearest checks against measurements follow, for r²SCAN+rVV10. The steepest slope of a uniform reversal's energy against its polarisation, in stress-free cells, against alloy films' coercive fields: 4.0 times as large on 9 values (mark 50%). This missed our marks. In clamped AlScN it's 6 times. Films switch by nuclei and moving walls. That slope's relative changes, against those of coercive fields: the changes are 39% off; 12 of 14 go the right way. This met our marks."], "members": [{"member": "B", "r²SCAN+rVV10": 280.1, "r²SCAN": 287.2, "PBEsol": 251.7, "LDA": 253.7, "HSE06": 280.2}, {"member": "Y", "r²SCAN+rVV10": 219.9, "r²SCAN": 229.0, "PBEsol": 181.1, "LDA": 180.6, "HSE06": 215.1}, {"member": "La", "r²SCAN+rVV10": 285.1, "r²SCAN": 292.9, "PBEsol": 237.4, "LDA": 240.4, "HSE06": 278.9}, {"member": "In", "r²SCAN+rVV10": 267.4, "r²SCAN": 277.2, "PBEsol": 235.3, "LDA": 236.5, "HSE06": 266.7}], "agreement": {"margin": 2.0, "all methods": {"on_each_member's_sign": {"agree": 4, "disagree": 0}, "on_each_pair's_order": {"agree": 5, "disagree": 1}}, "r²SCAN against r²SCAN+rVV10": {"on_each_member's_sign": {"agree": 4, "disagree": 0}, "on_each_pair's_order": {"agree": 6, "disagree": 0}, "mean_difference": 8.45, "mean_absolute_difference_as_percent_of_the_mean_size": 3.2, "mean_absolute_difference_in_changes_between_members_as_percent_of_their_mean_size": 4.5}, "PBEsol against r²SCAN+rVV10": {"on_each_member's_sign": {"agree": 4, "disagree": 0}, "on_each_pair's_order": {"agree": 5, "disagree": 1}, "mean_difference": -36.8, "mean_absolute_difference_as_percent_of_the_mean_size": 14.0, "mean_absolute_difference_in_changes_between_members_as_percent_of_their_mean_size": 31.0}, "LDA against r²SCAN+rVV10": {"on_each_member's_sign": {"agree": 4, "disagree": 0}, "on_each_pair's_order": {"agree": 5, "disagree": 1}, "mean_difference": -35.3, "mean_absolute_difference_as_percent_of_the_mean_size": 13.4, "mean_absolute_difference_in_changes_between_members_as_percent_of_their_mean_size": 30.4}, "HSE06 against r²SCAN+rVV10": {"on_each_member's_sign": {"agree": 4, "disagree": 0}, "on_each_pair's_order": {"agree": 5, "disagree": 0, "too_close_to_tell": 1}, "mean_difference": -2.9, "mean_absolute_difference_as_percent_of_the_mean_size": 1.1, "mean_absolute_difference_in_changes_between_members_as_percent_of_their_mean_size": 11.0}}}, {"quantity": "the barrier on the lowest free path found, in meV per formula unit", "methods_and_checks": ["DFT, from structures that the learned potential PET-MAD proposed. Each semilocal functional has its own relaxations, and any other method is a single point on those of r²SCAN+rVV10. A barrier is its top over the starting state, so it leaves out the larger climb from any lower structure on the way. On a free path the rows of atoms needn't reverse in step, so its barrier depends on the cell's size. The main method is r²SCAN+rVV10. The other methods have only the saddle that is highest in the main one. Barriers have no measured values. The nearest checks against measurements follow, for r²SCAN+rVV10. The steepest slope of a uniform reversal's energy against its polarisation, in stress-free cells, against alloy films' coercive fields: 4.0 times as large on 9 values (mark 50%). This missed our marks. In clamped AlScN it's 6 times. Films switch by nuclei and moving walls. That slope's relative changes, against those of coercive fields: the changes are 39% off; 12 of 14 go the right way. This met our marks."], "members": [{"member": "B", "r²SCAN+rVV10": 87.5, "r²SCAN": 84.0, "PBEsol": 85.9, "LDA": 89.4, "HSE06": 84.9}, {"member": "Y", "r²SCAN+rVV10": 71.3, "r²SCAN": 67.6, "PBEsol": 69.9, "LDA": 73.0, "HSE06": 66.9}, {"member": "La", "r²SCAN+rVV10": 63.9, "r²SCAN": 59.6, "PBEsol": 65.0, "LDA": 68.0, "HSE06": 60.2}, {"member": "In", "r²SCAN+rVV10": 89.8, "r²SCAN": 85.7, "PBEsol": 88.3, "LDA": 92.1, "HSE06": 86.1}], "agreement": {"margin": 2.0, "all methods": {"on_each_member's_sign": {"agree": 4, "disagree": 0}, "on_each_pair's_order": {"agree": 5, "disagree": 0, "too_close_to_tell": 1}}, "r²SCAN against r²SCAN+rVV10": {"on_each_member's_sign": {"agree": 4, "disagree": 0}, "on_each_pair's_order": {"agree": 5, "disagree": 0, "too_close_to_tell": 1}, "mean_difference": -3.9, "mean_absolute_difference_as_percent_of_the_mean_size": 5.0, "mean_absolute_difference_in_changes_between_members_as_percent_of_their_mean_size": 3.0}, "PBEsol against r²SCAN+rVV10": {"on_each_member's_sign": {"agree": 4, "disagree": 0}, "on_each_pair's_order": {"agree": 6, "disagree": 0}, "mean_difference": -0.85, "mean_absolute_difference_as_percent_of_the_mean_size": 1.8, "mean_absolute_difference_in_changes_between_members_as_percent_of_their_mean_size": 8.7}, "LDA against r²SCAN+rVV10": {"on_each_member's_sign": {"agree": 4, "disagree": 0}, "on_each_pair's_order": {"agree": 6, "disagree": 0}, "mean_difference": 2.5, "mean_absolute_difference_as_percent_of_the_mean_size": 3.2, "mean_absolute_difference_in_changes_between_members_as_percent_of_their_mean_size": 8.1}, "HSE06 against r²SCAN+rVV10": {"on_each_member's_sign": {"agree": 4, "disagree": 0}, "on_each_pair's_order": {"agree": 5, "disagree": 0, "too_close_to_tell": 1}, "mean_difference": -3.6, "mean_absolute_difference_as_percent_of_the_mean_size": 4.6, "mean_absolute_difference_in_changes_between_members_as_percent_of_their_mean_size": 5.8}}}, {"quantity": "the polarisation that reverses by the layered hexagonal structure, in μC/cm²", "methods_and_checks": ["DFT, from structures that the learned potential PET-MAD proposed. Each semilocal functional has its own relaxations, and any other method is a single point on those of r²SCAN+rVV10. The nearest checks against measurements follow, for r²SCAN+rVV10. The polarisation, against the remanent one of AlScN, AlBN, AlYN, AlGdN, GaScN and ZnMgO films: 7% off on 15 values (mark 10%); the changes are 37% off; 6 of 6 go the right way. This met our marks."], "members": [{"member": "B", "r²SCAN+rVV10": 139.1, "r²SCAN": 138.9, "PBEsol": 138.0, "LDA": 140.2}, {"member": "Y", "r²SCAN+rVV10": 128.0, "r²SCAN": 127.8, "PBEsol": 126.8, "LDA": 128.8}, {"member": "La", "r²SCAN+rVV10": 128.0, "r²SCAN": 127.7, "PBEsol": 126.9, "LDA": 128.9}, {"member": "In", "r²SCAN+rVV10": 132.7, "r²SCAN": 132.4, "PBEsol": 131.9, "LDA": 134.1}], "agreement": {"margin": 0.3, "all methods": {"on_each_member's_sign": {"agree": 4, "disagree": 0}, "on_each_pair's_order": {"agree": 5, "disagree": 0, "too_close_to_tell": 1}}, "r²SCAN against r²SCAN+rVV10": {"on_each_member's_sign": {"agree": 4, "disagree": 0}, "on_each_pair's_order": {"agree": 5, "disagree": 0, "too_close_to_tell": 1}, "mean_difference": -0.25, "mean_absolute_difference_as_percent_of_the_mean_size": 0.2, "mean_absolute_difference_in_changes_between_members_as_percent_of_their_mean_size": 1.1}, "PBEsol against r²SCAN+rVV10": {"on_each_member's_sign": {"agree": 4, "disagree": 0}, "on_each_pair's_order": {"agree": 5, "disagree": 0, "too_close_to_tell": 1}, "mean_difference": -1.05, "mean_absolute_difference_as_percent_of_the_mean_size": 0.8, "mean_absolute_difference_in_changes_between_members_as_percent_of_their_mean_size": 3.2}, "LDA against r²SCAN+rVV10": {"on_each_member's_sign": {"agree": 4, "disagree": 0}, "on_each_pair's_order": {"agree": 5, "disagree": 0, "too_close_to_tell": 1}, "mean_difference": 1.05, "mean_absolute_difference_as_percent_of_the_mean_size": 0.8, "mean_absolute_difference_in_changes_between_members_as_percent_of_their_mean_size": 5.3}}}]}